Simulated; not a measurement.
{"property": "hyperfine couplings of a paramagnetic defect, as ESR and ENDOR would see them", "host": "β-Ga₂O₃", "formula": "Ga2O3", "defect": "Se on a site of O", "symbol": "Se_O", "charge": 1, "spin_S": "1/2", "lies_on": "site 1 of O's 3 kinds (3 Ga at a mean 1.91 Å in the crystal)", "method": "Every coupling is calculated by DFT, and not measured, in the plane-wave PAW program VASP 6.6.1 (a patched build), with the tensors as in Szász, Hornos, Marsman and Gali (Phys. Rev. B 88, 075202). Each is under its method's name: the screened hybrid HSE06; DD-PBE0, an unscreened hybrid with a share of 1/ε∞ = 0.265 of exact exchange (with ε∞ from r²SCAN in our DFT code); the meta-GGA r²SCAN; or the GGA PBEsol. With less exact exchange a trapped carrier tends to spread further. The cell has 170 sites, on r²SCAN's lattice from our DFT code, with the Γ point alone, a cutoff of 405 eV and the PAW files Ga_d_GW, O and Se_GW. The starting structure and the spin came from an earlier search over sites, shapes and spins, in r²SCAN and HSE06 in our DFT code. HSE06 relaxed it at that spin, aiming at forces under 0.05 eV/Å. Each method was then made self-consistent at that one structure and spin, from HSE06's orbitals. The contact term includes VASP's perturbative term for the core's polarisation at O, which VASP finds with a GGA's potential in every method. It leaves out the frozen core's polarisation at Ga and Se. The calculation is scalar-relativistic, with no spin–orbit coupling, and so has no g shift and no orbital term. It has no vibrations either. Nuclear spins, moments and abundances are from EasySpin's table, after Stone (IAEA INDC(NDS)-0658 and 0650).", "lab_check": "For nuclei other than transition-metal guests' own, the method passed its check against 73 measured couplings of 45 centres: HSE06's median error in a coupling's size was 7%, with 65 within 30%. DD-PBE0's was 7%, r²SCAN's 10% and PBEsol's 19%. HSE06's median error in 16 measured quadrupole couplings' sizes was 8%, and 58 of 71 centres had the point group of their source's model. Signs weren't checked, and many of the measured values were read from abstracts or from others' tables. Another 8 measured centres have no finished calculation.", "known_error": "In tests in HSE06 on a few centres, the largest coupling of the atom with the most spin changed by up to 7% in a cell twice as large (5 centres, in SiC, AlN, Si₃N₄ and HfO₂), by up to 3% with a higher cutoff and finer grids (9 centres), and by under 1% when relaxed further (10). In the first two of those tests, weaker couplings changed by up to 11% and 6%. All of those were at the Γ point. For five more centres in smaller cells of InGaZnO₄, In₂O₃ and ZnO, three of them at a mean-value point, the higher cutoff and finer grids changed none by over 4%. In narrower gaps the spin reaches further, and the errors are larger: for Se⁺ in Si, in PBEsol, 512 sites on a mesh changed the nearest Si's coupling by about 20%, and a weaker one by over a factor of two. Each PAW file was tested on a few small radicals or free ions, against all-electron X2C in PySCF in the same functional, with the coupling's operator by our own code. Each isotope below has VASP's error in a for the worst test with s-like spin, and for the worst with pure p or d spin, whose a comes from polarisation alone, where there was such a test. Those errors are percentages of the all-electron HSE06 value, and a positive one lies on the side away from zero. With p or d spin, much of r²SCAN's and PBEsol's difference from HSE06 in a is this error in the core's treatment, so b and the atoms' spins compare the functionals more fairly. The field gradients weren't tested in that way. Quadrupole couplings of B, Zn, Ga, Ge and In may be somewhat off. Searching 47 defects again, with three times the random moves, found a state that was over 0.1 eV lower at 5 of their 154 stable charges (3%), all in oxides.", "definitions": "Couplings are for H = S·A·I, with the state's whole spin S, and include the sign of the isotope's magnetic moment. The isotropic part a is the contact term. The axial part b is half of the dipolar principal value of largest size, so an axial tensor has a + 2b along its axis and a − b across it. At g = 2, 28.0 MHz splits a line by 1 mT. Vzz is the electric field gradient's principal value of largest size, and η is |Vxx − Vyy|/|Vzz|. In the methods other than HSE06, b and Vzz are from the principal values whose axes lie nearest to HSE06's. An atom's spin is the net spin, in electrons, of all the space that is nearer to it than to any other atom, so a vacancy's is shared among its neighbours. The parts by angular momentum are those within its PAW sphere, which misses much of a diffuse orbital and can take in some of a neighbour's. Places are in Å from the defect's middle. They and the axes are in the Cartesian frame of the primitive cell below. A small v is a vacancy.", "notes": ["In the search this charge was never the lowest, at any Fermi level in the gap, so it would be seen only out of equilibrium, as after light or irradiation."], "structure_in_HSE06": {"in_words": "One Se lies 0.51 Å from a 3-fold site of O, with 4 Ga at 2.32 to 2.99 Å and 5 O at 2.56 to 2.98 Å.", "atoms_as_element_x_y_z_spin": ["Se 0.00 0.00 0.00 0.56", "Ga -1.09 0.06 -2.05 0.00", "Ga -0.83 -1.62 1.56 0.00", "Ga -0.81 1.76 1.60 0.04", "O 1.96 -1.37 -0.93 0.22"]}, "spin_on_all_atoms_by_element": {"HSE06": {"Ga": 0.05, "O": 0.39, "Se": 0.56}, "DD-PBE0": {"Ga": 0.05, "O": 0.39, "Se": 0.56}, "r²SCAN": {"Ga": 0.04, "O": 0.43, "Se": 0.52}, "PBEsol": {"Ga": 0.06, "O": 0.47, "Se": 0.48}}, "isotopes": {"⁷⁷Se": {"I": "1/2", "γ/2π_MHz/T": 8.157, "natural_abundance_percent": 7.63, "tests_on_radicals": {"with s-like spin": {"all_electron_a_in_HSE06_MHz": 1098, "VASP's_error_percent": {"HSE06": 2, "r²SCAN": -3, "PBEsol": 5}}, "with pure p spin": {"all_electron_a_in_HSE06_MHz": -26.3, "VASP's_error_percent": {"HSE06": 36, "r²SCAN": 220, "PBEsol": -86}}, "VASP's_error_in_b_in_HSE06_percent": 2}}, "¹⁷O": {"I": "5/2", "γ/2π_MHz/T": -5.774, "Q_barn": -0.0256, "natural_abundance_percent": 0.038, "tests_on_radicals": {"with s-like spin": {"all_electron_a_in_HSE06_MHz": -275, "VASP's_error_percent": {"HSE06": 3, "r²SCAN": 15, "PBEsol": 6}}, "with pure p spin": {"all_electron_a_in_HSE06_MHz": -58.8, "VASP's_error_percent": {"HSE06": 5, "r²SCAN": 69, "PBEsol": 19}}, "VASP's_error_in_b_in_HSE06_percent": 2}}, "⁶⁹Ga": {"I": "3/2", "γ/2π_MHz/T": 10.248, "Q_barn": 0.171, "natural_abundance_percent": 60.108, "tests_on_radicals": {"with s-like spin": {"all_electron_a_in_HSE06_MHz": 1783, "VASP's_error_percent": {"HSE06": -1, "r²SCAN": -3, "PBEsol": 0}}, "with pure p spin": {"all_electron_a_in_HSE06_MHz": -310, "VASP's_error_percent": {"HSE06": 22, "r²SCAN": 31, "PBEsol": 5}}, "VASP's_error_in_b_in_HSE06_percent": -2}}}, "about_the_shells": "No symmetry was imposed on the runs. The approximate point group has those of the crystal's operations that keep the nearby atoms within 0.07 Å (0.2 Å in a flexible network, if its bonds match), and the main spins and their couplings within 15%, in HSE06 or on a mesh if one was run. Spins and tensors are averaged over it, since the supercell and its k-point often have less symmetry than the defect. Where they split like nuclei by more than that, the group found is too low. A shell is the nuclei of one element that lie about as far from the defect's middle and whose principal values match within about 5% of the largest, by symmetry or by chance. Its values are their mean, and its place, neighbours and axis are those of one of them. Only the defect's own atoms, those with the most spin and the most strongly coupled are given, and none that lies nearly as close to the defect's image in the next cell. The values are for one frozen structure, whose spin can be gathered on fewer atoms than ESR finds. A real centre that hops or tunnels between like distortions shows their average, and one on another of the host's sites may differ.", "approximate_point_group": "C1", "shells": [{"nucleus": "⁷⁷Se", "count": 1, "role": "the defect's own and the one with the most spin in HSE06", "place_Å": "0.00 0.00 0.00", "neighbours": "3 Ga at 2.32 to 2.51 Å and 1 O at 2.56 Å", "spin_on_each_atom": {"HSE06": 0.558, "DD-PBE0": 0.563, "r²SCAN": 0.522, "PBEsol": 0.476}, "spin_in_its_sphere_in_HSE06": {"s": 0.017, "p": 0.385, "d": 0.001}, "isotropic_a_MHz": {"HSE06": 290, "DD-PBE0": 278, "r²SCAN": 301, "PBEsol": 256}, "axial_b_MHz": {"HSE06": 316, "DD-PBE0": 319, "r²SCAN": 298, "PBEsol": 270}, "principal_values_in_HSE06_MHz": [922, -30.5, -21.4], "axis_of_b_in_HSE06": "0.89 -0.38 -0.26"}, {"nucleus": "¹⁷O", "count": 1, "place_Å": "1.96 -1.37 -0.93", "from_the_nearest_atom_with_the_most_spin_Å": 2.56, "neighbours": "3 Ga at 1.88 to 2.03 Å", "spin_on_each_atom": {"HSE06": 0.215, "DD-PBE0": 0.214, "r²SCAN": 0.221, "PBEsol": 0.216}, "spin_in_its_sphere_in_HSE06": {"s": 0.011, "p": 0.184}, "isotropic_a_MHz": {"HSE06": -79.5, "DD-PBE0": -80.4, "r²SCAN": -84.5, "PBEsol": -60.8}, "core's_part_of_a_in_HSE06_MHz": 29.9, "axial_b_MHz": {"HSE06": -35.4, "DD-PBE0": -35.2, "r²SCAN": -35.9, "PBEsol": -33.5}, "principal_values_in_HSE06_MHz": [-150, -44.6, -43.6], "axis_of_b_in_HSE06": "0.84 -0.42 -0.35", "quadrupole_coupling_eQVzz/h_MHz": {"HSE06": 3.94, "DD-PBE0": 3.94, "r²SCAN": 3.7, "PBEsol": 3.63}, "η_in_HSE06": 0.49}, {"nucleus": "⁶⁹Ga", "count": 1, "place_Å": "-0.81 1.76 1.60", "from_the_nearest_atom_with_the_most_spin_Å": 2.51, "neighbours": "5 O at 1.91 to 2.07 Å and 1 Se at 2.51 Å", "spin_on_each_atom": {"HSE06": 0.041, "DD-PBE0": 0.042, "r²SCAN": 0.037, "PBEsol": 0.037}, "spin_in_its_sphere_in_HSE06": {"s": 0.002, "p": 0.01, "d": 0.011}, "isotropic_a_MHz": {"HSE06": 31.8, "DD-PBE0": 31.9, "r²SCAN": 23.7, "PBEsol": 52.6}, "axial_b_MHz": {"HSE06": 11.6, "DD-PBE0": 11.8, "r²SCAN": 10.8, "PBEsol": 10.2}, "principal_values_in_HSE06_MHz": [55.0, 20.8, 19.8], "axis_of_b_in_HSE06": "-0.21 0.73 0.64", "quadrupole_coupling_eQVzz/h_MHz": {"HSE06": -6.81, "DD-PBE0": -6.87, "r²SCAN": -6.29, "PBEsol": -5.97}, "η_in_HSE06": 0.81}, {"nucleus": "⁶⁹Ga", "count": 1, "place_Å": "-1.09 0.06 -2.05", "from_the_nearest_atom_with_the_most_spin_Å": 2.32, "neighbours": "3 O at 1.81 to 1.83 Å and 1 Se at 2.32 Å", "spin_on_each_atom": {"HSE06": 0.001, "DD-PBE0": 0.001, "r²SCAN": -0.001, "PBEsol": 0.002}, "spin_in_its_sphere_in_HSE06": {"s": -0.002, "p": -0.004, "d": 0.002}, "isotropic_a_MHz": {"HSE06": -41.1, "DD-PBE0": -40.9, "r²SCAN": -41.8, "PBEsol": -32.8}, "axial_b_MHz": {"HSE06": -1.4, "DD-PBE0": -1.39, "r²SCAN": -1.62, "PBEsol": -0.97}, "principal_values_in_HSE06_MHz": [-43.9, -40.5, -39.0], "axis_of_b_in_HSE06": "0.68 0.06 0.73", "quadrupole_coupling_eQVzz/h_MHz": {"HSE06": 37.4, "DD-PBE0": 37.7, "r²SCAN": 35.1, "PBEsol": 34.2}, "η_in_HSE06": 0.32}, {"nucleus": "⁶⁹Ga", "count": 1, "place_Å": "-0.83 -1.62 1.56", "from_the_nearest_atom_with_the_most_spin_Å": 2.4, "neighbours": "5 O at 1.92 to 2.14 Å and 1 Se at 2.40 Å", "spin_on_each_atom": {"HSE06": 0.0, "DD-PBE0": 0.0, "r²SCAN": -0.001, "PBEsol": 0.002}, "spin_in_its_sphere_in_HSE06": {"s": -0.002, "p": -0.003, "d": 0.001}, "isotropic_a_MHz": {"HSE06": -40.1, "DD-PBE0": -39.9, "r²SCAN": -37.6, "PBEsol": -27.1}, "axial_b_MHz": {"HSE06": 0.55, "DD-PBE0": 0.56, "r²SCAN": 0.48, "PBEsol": 0.57}, "principal_values_in_HSE06_MHz": [-41.1, -40.2, -39.0], "quadrupole_coupling_eQVzz/h_MHz": {"HSE06": -14.0, "DD-PBE0": -14.0, "r²SCAN": -14.3, "PBEsol": -13.8}, "η_in_HSE06": 0.68}, {"nucleus": "⁶⁹Ga", "count": 1, "place_Å": "2.48 -1.44 0.88", "from_the_nearest_atom_with_the_most_spin_Å": 2.99, "neighbours": "4 O at 1.82 to 1.88 Å", "spin_on_each_atom": {"HSE06": -0.001, "DD-PBE0": -0.002, "r²SCAN": -0.002, "PBEsol": 0.001}, "spin_in_its_sphere_in_HSE06": {"s": -0.002, "p": -0.004, "d": -0.001}, "isotropic_a_MHz": {"HSE06": -34.2, "DD-PBE0": -34.4, "r²SCAN": -36.4, "PBEsol": -29.0}, "axial_b_MHz": {"HSE06": -0.81, "DD-PBE0": -0.83, "r²SCAN": -0.91, "PBEsol": -0.59}, "principal_values_in_HSE06_MHz": [-35.8, -34.0, -32.8], "axis_of_b_in_HSE06": "0.59 -0.09 0.81", "quadrupole_coupling_eQVzz/h_MHz": {"HSE06": 16.6, "DD-PBE0": 16.6, "r²SCAN": 16.6, "PBEsol": 16.7}, "η_in_HSE06": 0.75}, {"nucleus": "¹⁷O", "count": 1, "place_Å": "-2.65 1.58 1.05", "from_the_nearest_atom_with_the_most_spin_Å": 3.26, "neighbours": "3 Ga at 1.85 to 1.93 Å", "spin_on_each_atom": {"HSE06": 0.035, "DD-PBE0": 0.035, "r²SCAN": 0.038, "PBEsol": 0.04}, "spin_in_its_sphere_in_HSE06": {"s": 0.002, "p": 0.026}, "isotropic_a_MHz": {"HSE06": -16.1, "DD-PBE0": -16.4, "r²SCAN": -16.8, "PBEsol": -13.8}, "core's_part_of_a_in_HSE06_MHz": 4.12, "axial_b_MHz": {"HSE06": -5.36, "DD-PBE0": -5.35, "r²SCAN": -5.9, "PBEsol": -5.81}, "principal_values_in_HSE06_MHz": [-26.8, -10.9, -10.6], "axis_of_b_in_HSE06": "0.84 -0.37 -0.40", "quadrupole_coupling_eQVzz/h_MHz": {"HSE06": 6.89, "DD-PBE0": 6.88, "r²SCAN": 6.7, "PBEsol": 6.72}, "η_in_HSE06": 0.15}, {"nucleus": "¹⁷O", "count": 1, "place_Å": "-0.94 0.10 2.82", "from_the_nearest_atom_with_the_most_spin_Å": 2.98, "neighbours": "4 Ga at 1.88 to 2.14 Å", "spin_on_each_atom": {"HSE06": 0.029, "DD-PBE0": 0.029, "r²SCAN": 0.032, "PBEsol": 0.034}, "spin_in_its_sphere_in_HSE06": {"s": 0.002, "p": 0.024}, "isotropic_a_MHz": {"HSE06": -15.5, "DD-PBE0": -15.7, "r²SCAN": -16.2, "PBEsol": -14.4}, "core's_part_of_a_in_HSE06_MHz": 3.77, "axial_b_MHz": {"HSE06": -4.92, "DD-PBE0": -4.89, "r²SCAN": -5.38, "PBEsol": -5.49}, "principal_values_in_HSE06_MHz": [-25.4, -10.7, -10.5], "axis_of_b_in_HSE06": "0.04 -0.17 0.98", "quadrupole_coupling_eQVzz/h_MHz": {"HSE06": -1.99, "DD-PBE0": -1.98, "r²SCAN": -1.92, "PBEsol": -1.98}, "η_in_HSE06": 0.44}], "agreement_between_methods": {"about": "Each is against HSE06. The overlap is 1 − Σ|s − s′|/Σ(|s| + |s′|) over all atoms, and is 1 where their spins are the same. The counts and the mean are over the shells above that have a principal value of 5 MHz or more in HSE06, and the mean is of the changes' sizes, in the principal value whose axis lies nearest to that of HSE06's largest. DD-PBE0 has nearly HSE06's share of exact exchange in this host, so their agreement is little test.", "DD-PBE0": {"overlap_of_the_atoms'_spins": 0.99, "shells_with_the_same_sign_of_a": "8 of 8", "same_strongest_shell": true, "mean_change_in_the_largest_principal_value_percent": 1}, "r²SCAN": {"overlap_of_the_atoms'_spins": 0.96, "shells_with_the_same_sign_of_a": "8 of 8", "same_strongest_shell": true, "mean_change_in_the_largest_principal_value_percent": 7}, "PBEsol": {"overlap_of_the_atoms'_spins": 0.91, "shells_with_the_same_sign_of_a": "8 of 8", "same_strongest_shell": true, "mean_change_in_the_largest_principal_value_percent": 17}}, "host_crystal": {"space_group": "C2/m", "primitive_cell_Å": ["0.0000 3.0398 0.0000", "-1.3888 0.0000 5.6410", "6.1283 -1.5199 0.0022"], "supercell_matrix": [[-2, -2, -1], [-4, 1, 0], [1, -1, -2]], "nearest_image_Å": 12.6}, "run_times": ["a rough start in PBEsol or PBEsol+U, an HSE06 relaxation, and the couplings in HSE06 and then in the three other methods, in VASP (170 atoms): 6,139 s on 32 vCPUs (AMD EPYC)."]}